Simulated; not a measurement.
{"formula": "Fr3Sb2Cl9", "space_group": "P-3m1", "property": "refractive index and optical absorption", "method": {"name": "r²SCAN+rVV10 by independent particles, moved to HSE06's gap, without excitons, local fields, phonons or spin–orbit coupling", "program": "dft", "known_error": "In our tests on 54 crystals with direct gaps over 1.2 eV, it missed the refractive index measured below the gap by 3% on average, while Abbe numbers were about a quarter too high, and absorption near the edge was often only half the measured."}, "notes": ["If p, d or f levels of Sb form a band edge, spin–orbit coupling mixes them, which can shrink the spread between polarisations.", "The onsets share the error of HSE06's gap. In our tests on 31 oxides and halides of Zn, Cd, Ga, In, Ge, Sn or Sb, HSE06's gap was nearly always narrower than the measured one, by 0.55 eV on average.", "The remaining notes are on the crystal's structure and ground state.", "Nearly all the compounds of Fr from which the hull is built are copies of like elements' compounds, so a missing competing phase is likelier than usual.", "The gap of a halide in r²SCAN+rVV10 is typically 25 to 35% too narrow, by our tests.", "With spin–orbit coupling a gap in r²SCAN+rVV10 is usually too narrow, so it needn't be nearer the real one than the gap without."], "caution": "Some of these results are doubtful; see the notes after them.", "values": {"refractive_index_at_long_wavelengths": 2.0, "electronic_permittivity": 4.0, "refractive_index_at_589_nm": 2.12, "refractive_index_at_589_nm_by_polarisation": {"across c": 2.13, "along c": 2.11}, "birefringence_at_long_wavelengths": 0.005, "birefringence_at_589_nm": 0.017, "abbe_number": 9.2, "onset_of_direct_absorption_at_1_per_μm_eV": 3.09, "onset_above_band_gap_eV": 0.14, "onset_of_direct_absorption_at_10_per_μm_eV": 3.27, "direct_absorption_at_589_nm_per_μm": 0, "efficiency_of_an_ideal_solar_cell_0.5_μm_thick_by_direct_absorption_percent": 3.5}, "structure": {"cell": {"a": 7.572, "c": 9.296}, "sites": [["Fr", "1a", 0, 0, 0], ["Fr", "2d", "1/3", "2/3", 0.3303], ["Sb", "2d", "1/3", "2/3", 0.8114], ["Cl", "3e", 0.5, 0, 0], ["Cl", "6i", 0.1732, 0.8268, 0.6636]], "relaxed_in": "r²SCAN+rVV10", "starting_structure": "a guess, made by putting other elements into another crystal's structure, with its cell estimated from like compounds, by learned potentials and a fit to DFT's volumes"}, "ground_state": {"method": "r²SCAN+rVV10", "program": "dft", "energy_above_hull_meV_per_atom": 0, "magnetic_order": "none"}, "notes_on_the_results": {"notes": ["Every transition is moved up by 0.47 eV, which makes the least direct gap 3.05 eV, as in HSE06. The band gap in HSE06 is 2.95 eV, and without phonons nothing is absorbed between the two.", "The transition across r²SCAN+rVV10's least direct gap, at Γ, is allowed: its Kane energy 2|p|²/m is 2.11 eV, as a mean over polarisations (0.00 across c and 6.3 along c).", "Some polarisation reaches 1 per μm at 3.05 eV, and at 3.21 eV all of them do, a spread of 0.16 eV. By axis, it is first reached at 3.21 eV across c and 3.05 eV along c.", "Up to 10 eV, the mean ε₂, smoothed by 0.1 eV, has peaks of 4.2 at 3.9 eV, 2.1 at 5.0 eV, 4.8 at 6.3 eV and 4.2 at 9.8 eV.", "Sunlight (AM1.5G) offers 2.2 mA/cm² above the band gap of 2.95 eV, of which a film 500 nm thick on a mirror, with no reflection at its front, absorbs 1.4 by direct transitions. With only the radiative loss of a perfect absorber with that gap, a film's efficiency would be 3.5%.", "Spin–orbit coupling, which is left out, narrows the least direct gap by 0.21 eV, and may move the onsets by as much."]}, "run_times": {"this_property": ["HSE06 single point with band energies (14 atoms, 18 k-points, bands at 3 k-points): 21 s on 32 vCPUs (Intel Xeon).", "r²SCAN+rVV10 single point with independent-particle optics, 2 runs (14 atoms, 36 k-points): 78 s (1 k-point for the optics, 33 empty bands) and 11 min (80 empty bands, k·p interpolation between the k-points) on 4 vCPUs (Intel Xeon).", "Together these used 61 vCPU-minutes."]}}